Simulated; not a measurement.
{"formula": "Cu6AgGa", "space_group": "P-6m2", "property": "electric field gradients and quadrupole couplings", "method": {"name": "r²SCAN", "program": "dft", "known_error": "In our tests on 74 crystals, 83 quadrupole couplings of various elements lay typically 10% from the measured ones, and within 25% four times in five, though small ones can be far off."}, "notes": ["The gradients are for atoms at rest. Vzz is the tensor's principal value of largest size. A coupling is the size of eQVzz/h, for the isotope's tabulated quadrupole moment Q (Stone, IAEA, INDC(NDS)-0833, 2021). A site's number counts its element's sites in the structure's order."], "caution": "Some of these results are doubtful; see the notes after them.", "structure": {"cell": {"a": 5.228, "c": 4.244}, "sites": [["Cu", "3j", 0.5016, 0.4984, 0], ["Cu", "3k", 0.827, 0.173, 0.5], ["Ag", "1a", 0, 0, 0], ["Ga", "1d", "1/3", "2/3", 0.5]], "relaxed_in": "r²SCAN", "starting_structure": "a calculated one from the Alexandria database"}, "values": {"sites": {"Cu1": {"Vzz_1e21_V_per_m2": 0.63, "asymmetry": 0.58, "Vzz_axis": "along c", "isotope": "63Cu", "quadrupole_coupling_size_MHz": 3.37, "highest_NQR_line_MHz": 1.78}, "Cu2": {"Vzz_1e21_V_per_m2": 1.66, "asymmetry": 0.09, "Vzz_axis": "at right angles to c (towards a neighbouring Ga)", "isotope": "63Cu", "quadrupole_coupling_size_MHz": 8.83, "highest_NQR_line_MHz": 4.42}, "Ag": {"Vzz_1e21_V_per_m2": null}, "Ga": {"Vzz_1e21_V_per_m2": null}}}, "ground_state": {"method": "r²SCAN", "program": "dft", "energy_above_hull_meV_per_atom": 51, "magnetic_order": "none"}, "notes_on_the_results": {"notes": ["In 10²¹ V/m², Vzz comes out as +0.54 (asymmetry 0.00) at Ag and −0.22 (asymmetry 0.00) at Ga. That isn't given as a value, since it changes much with the k-points.", "At Cu1, a coarser mesh of k-points changes the gradient by 17%.", "By Löwdin's projections, Cu1's d orbitals hold 9.79 electrons, and dxy + dx²−y² − (dxz + dyz)/2 − dz² is +0.02, with z along the axis of Vzz; Cu2's d orbitals hold 9.79 electrons, and dxy + dx²−y² − (dxz + dyz)/2 − dz² is +0.04, with z along the axis of Vzz. These counts move charge from anions to cations, so they compare only between sites with like neighbours, and to about 0.03 electron. A positive imbalance makes Vzz more positive, but uneven p orbitals, which aren't counted, often outweigh it."]}, "run_times": {"this_property": ["r²SCAN single point with electric field gradients (8 atoms, 4,864 k-points): 28 s on 16 vCPUs (AMD EPYC).", "r²SCAN single point with electric field gradients (8 atoms, 2,160 k-points): 75 s on 4 vCPUs (AMD EPYC).", "r²SCAN single point (8 atoms, 1,200 k-points): 43 s on 4 vCPUs (AMD EPYC).", "Together these used 15 vCPU-minutes."]}}